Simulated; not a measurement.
{"formula": "BaTaF7", "space_group": "Pa-3", "property": "point defect", "of": {"defect": "Mo on Ta's site"}, "method": {"name": "r²SCAN supercell at one k-point, searched from several starting structures in PBEsol, corrected for its size, and set against HSE06's band edges", "program": "VASP 6.6.1, with our DFT code for the band edges and the permittivity, and pydefect 0.10.1 for the correction"}, "notes": ["Charges from +1 to −1 were calculated, in a supercell of 72 atoms whose images lie 9.9 Å apart. There, at one mean-value k-point, away from Γ, VASP relaxed twelve defect structures with PBEsol, and then, with r²SCAN, the best at each charge that the defect held. A relaxation stops, often at its first step in the second functional, once it is predicted to gain under 4 meV more in the first or 8 meV in the second, and that gain is counted. One that runs out of steps may have up to 50 meV left. The size correction (after Kumagai and Oba) uses a static permittivity of 10.0.", "Where Mo has a partly filled d or f shell, its levels are less sure, since r²SCAN misplaces such a shell.", "Each charge's spin was chosen at a k-point that splits degenerate levels, and in PBEsol unless another came close there, so a higher one may be the true one. Only the nearest neighbours are listed, so longer bonds may be left out. HSE06 often makes so wide a gap too narrow, by a few tenths of an eV or, in the widest, by over 2 eV, so levels may lie further from one edge or both than is given, and one just inside the true gap may be missed. The edges' error also passes into the formation energies of charged states, and of those with a shallow or localised carrier.", "The remaining notes are on the crystal's structure and ground state.", "The gap of a halide in r²SCAN is typically 25 to 35% too narrow, by our tests."], "caution": "Some of these results are doubtful; see the notes after them.", "structure": {"cell": {"a": 9.908}, "sites": [["Ba", "4a", 0, 0, 0], ["Ba", "4b", 0.5, 0.5, 0.5], ["Ta", "8c", 0.2234, 0.2234, 0.2234], ["F", "8c", 0.3358, 0.3358, 0.3358], ["F", "24d", 0.0529, 0.1178, 0.2561], ["F", "24d", 0.1008, 0.1348, 0.7747]], "relaxed_in": "r²SCAN", "starting_structure": "a calculated one from the Materials Project"}, "values": {"host_band_gap_eV": 8.06, "stable_charges": [1, 0, -1], "transition_levels": [{"charges": "+1/0", "above_valence_band_eV": 4.08, "below_conduction_band_eV": 3.98}, {"charges": "0/-1", "above_valence_band_eV": 5.34, "below_conduction_band_eV": 2.72}], "formation_energy_with_fermi_level_at_valence_band_top_eV": {"+1": -4.21, "0": -0.13, "-1": 5.21}, "formation_energy_with_fermi_level_in_mid_gap_eV": -0.18, "growth_for_these_energies": {"favours_the_defect": "most", "chemical_potentials_from_elements_at_0_K_eV": {"Mo": -2.29, "Ta": -7.56}, "in_equilibrium_with": ["solid BaMoF₇ (structure by analogy)"]}, "unpaired_electrons": {"+1": 0, "0": 1, "-1": 2}, "capture_of_a_carrier": {"charge_before": 0, "captures": "hole", "zero_phonon_line_eV": 4.08, "relaxation_energy_eV": 1.35, "mean_phonon_energy_meV": 58, "huang_rhys_factor": 23.1, "classical_barrier_to_nonradiative_capture_eV": 1.38, "emission_peak_if_radiative_eV": 2.73, "emission_width_at_300_K_eV": 0.73}}, "ground_state": {"method": "r²SCAN", "program": "our DFT code", "energy_above_hull_meV_per_atom": 0, "magnetic_order": "none"}, "notes_on_the_results": {"notes": ["Its formation energy is below zero at every Fermi level, so either the crystal takes up this defect in bulk, or a competing phase that would limit it isn't listed.", "Aligned by the mean electrostatic potential, HSE06's valence-band top lies 1.09 eV below r²SCAN's, and its conduction-band bottom 0.48 eV above r²SCAN's, whose gap is 6.49 eV with the supercell's settings. These values leave out spin–orbit coupling, which narrows the ground state's gap by 0.06 eV. Unless it is said below, a deep level stays put while those edges move, so its depth changes by that edge's shift.", "At a charge of +1, it has 7 F at 1.85 to 1.94 Å, where Ta had 7 F at 1.93 to 2.01 Å. At a charge of 0, with one unpaired electron and 90% of the atoms' spin on one Mo, it has 7 F at 1.91 to 1.99 Å, where Ta had 7 F at 1.93 to 2.01 Å. At a charge of −1, with two unpaired electrons and 91% of the atoms' spin on one Mo, it has 7 F at 1.98 to 2.04 Å, where Ta had 7 F at 1.93 to 2.01 Å.", "At a charge of 0 the defect can capture a hole from the valence-band top, which frees 4.08 eV. The atoms then move, by 4.8 amu^½ Å in mass-weighted distance, and give 1.35 eV to phonons, so the emission peaks at 2.73 eV. Of that relaxation, 0.61 eV is the correction for the cell's size, mostly for the ions' polarisation beyond it. The motion and its forces are only those within the cell. By the forces that set off that motion, the phonons' mean energy is 58 meV, and so the Huang–Rhys factor is 23. That makes the band 0.66 eV wide at half its height in the cold, and 0.73 eV at 300 K. The two states' parabolas cross 1.4 eV up, which is the classical barrier to capture without light. Any error in HSE06's gap passes into these energies. Stiff modes rule the phonons' mean energy, so the Huang–Rhys factor is a lower bound. This isn't the light of a transition within Mo's own d or f shells, which wasn't calculated. The hole is taken from its band's edge, though by this method it first traps itself in this crystal, by 1.89 eV, which would lower the zero-phonon line by as much. In our tests in GaN, this method's emission peaks were 0.15 to 0.9 eV too low.", "F₂ is taken as no richer than at 1000 K and 1 bar, and all else is at 0 K. With the Fermi level less than 4.21 eV above the valence-band top, or less than 2.85 eV below the conduction-band bottom, its energy is below zero, so it would form until it had pushed the Fermi level back.", "The remaining notes are on the crystal's structure and ground state.", "Learned potentials relaxed some other structures of this formula and put them higher, and DFT didn't calculate them, so one may still be lower."], "on_the_method": {"known_error": "Twenty donors' levels were 0.15 eV from measured ones on average, but the seven deeper than 0.1 eV were 0.4 off and the worst 1.4; formation energies were 0.5 eV off for Schottky and Frenkel pairs, nearly all in halides, and a like calculation of neutral oxygen vacancies was 0.8 eV off."}}, "run_times": {"this_property": ["Our DFT code, r²SCAN single point (72 atoms, 3×3×3 k-mesh): 11 s on 16 vCPUs (AMD EPYC).", "Our DFT code, HSE06 single point with band energies (72 atoms, 2×2×2 k-mesh, bands at 2 k-points): 5.7 min on 32 vCPUs (AMD EPYC).", "Our DFT code, r²SCAN single point with band energies (72 atoms, 3×3×3 k-mesh, bands at 4 k-points): 15 s on 16 vCPUs (AMD EPYC).", "Our DFT code, r²SCAN DFPT Γ-point phonons, permittivity and Born charges with their ground state (72 atoms, 3×3×3 k-mesh, further k-points of its own for the field's response): 5.8 min on 16 vCPUs (AMD EPYC).", "pydefect, finite-size charge corrections, 13 runs: 2 to 3 s each on 4 vCPUs (Intel Xeon), summing to 27 s.", "Its runs, timed or not, include those on the perfect crystal, and any on an element, but not those behind its hull of competing phases."]}}